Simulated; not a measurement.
{"formula": "RbCuFe2Br8", "space_group": "C2/m", "property": "relaxed structure and formation energy", "method": {"name": "r²SCAN+U+rVV10 (U = 2.5 eV on Fe)", "program": "dft", "known_error": "On oxides and halides with a U in our tests, it missed measured formation enthalpies by 0.03 eV per atom and volumes by 2% on average. Its competing phases and elements may have used any of our builds. Put on one zero, their energies agreed within 0.13 meV per atom in nine of ten, but about one magnetic run in fifty ended in another state."}, "notes": ["A learned potential took the relaxation's first steps, and DFT finished it. No distortion of lower symmetry was looked for, except any that an order of spins or orbitals brings, so the crystal may be unstable against one.", "The hull is built from a list of measured and predicted phases of these elements, in the same method. Most of those were relaxed by a learned potential and then loosely by DFT, which in a few left the potential's cell as it was.", "The energies of the metals with a U, and of O₂, F₂ and Cl₂, each have a shift that is fitted to measured formation enthalpies.", "A label such as Br1 counts that element's sites, in the structure's order.", "The formation energy is relative to bcc Rb, fcc Cu, Fe's fitted energy and solid Br₂.", "Our list of phases has no other structure of this formula, so none was compared.", "r²SCAN binds monovalent Cu in halides too weakly against divalent Cu and the metal, by 0.3 to 0.5 eV for each Cu atom in our tests against measurement. So it makes the real CuCl, CuBr and CuI unstable, and halides with less Cu too stable.", "Its gap is called direct or indirect in the zone of the magnetic cell, which is twice as large as the crystal's primitive cell and folds its bands.", "In our tests on five chlorides and bromides, the gap in r²SCAN with a U was up to 1.5 eV too narrow.", "r²SCAN+U+rVV10 can choose the wrong magnetic order, or give one to a crystal that really has none."], "values": {"formation_energy_eV_per_atom": -0.812, "energy_above_hull_meV_per_atom": 76, "band_gap_eV": 0.76, "gap_is_direct": false, "least_direct_gap_eV": 0.8, "density_g_per_cm3": 4.0, "volume_Å3_per_atom": 31.12, "magnetic_order": "antiferromagnetic", "kind_of_order_is_decided_in_this_method": true, "net_moment_μB_per_formula_unit": 0.0, "dimensions_of_bonding": 3, "is_polar": false, "nearest_neighbours_Å": {"Fe–Br": 2.35, "Cu–Br": 2.52, "Rb–Br": 3.45}, "neighbours": {"Rb": "10 Br (4 at 3.45, 2 at 3.54 and 4 at 4.21 Å) [2 more Br at 5.03 Å]", "Cu": "6 Br (2 at 2.52 and 4 at 2.68 Å) [CuBr₆ octahedron]", "Fe": "4 Br (1 at 2.35, 1 at 2.36 and 2 at 2.38 Å) [FeBr₄ tetrahedron, angles 105 to 118°]", "Br1": "1 Fe at 2.36 Å and 1 Cu at 2.52 Å (Fe–Br–Cu 124°)", "Br2": "1 Fe at 2.35 Å and 3 Rb (1 at 3.54 and 2 at 4.21 Å)", "Br3": "1 Fe at 2.38 Å, 1 Cu at 2.68 Å (Fe–Br–Cu 125°) and 1 Rb at 3.45 Å"}, "lowest_mixture_of_other_formulas": [{"formula": "Rb3Fe2Br9", "space_group": "P6_3/mmc", "share_of_atoms": 0.389, "formation_energy_eV_per_atom": -1.287, "structure_is_by_analogy": true}, {"formula": "CuBr2", "space_group": "C2/m", "share_of_atoms": 0.25, "formation_energy_eV_per_atom": -0.422, "structure_is_from": "the Materials Project"}, {"formula": "FeBr2", "space_group": "P-3m1", "share_of_atoms": 0.25, "formation_energy_eV_per_atom": -0.838, "structure_is_from": "the Materials Project"}, {"formula": "FeBr3", "space_group": "R-3", "share_of_atoms": 0.111, "formation_energy_eV_per_atom": -0.658, "structure_is_from": "the Materials Project"}], "energy_above_that_mixture_meV_per_atom": 76}, "structure": {"cell": {"a": 10.574, "b": 7.488, "c": 9.572, "beta": 99.79}, "sites": [["Rb", "2a", 0, 0, 0], ["Cu", "2c", 0, 0, 0.5], ["Fe", "4i", 0.3929, 0, 0.7112], ["Br", "4i", 0.2385, 0, 0.5019], ["Br", "4i", 0.3177, 0, 0.9288], ["Br", "8j", 0.0294, 0.2486, 0.7042]], "relaxed_in": "r²SCAN+U+rVV10 (U = 2.5 eV on Fe)", "before_relaxation": {"source": "a calculated one from the Alexandria database", "space_group": "C2/m", "cell": {"a": 10.947, "b": 7.625, "c": 10.008, "beta": 98.39}, "sites": [["Rb", "2a", 0, 0, 0], ["Cu", "2c", 0, 0, 0.5], ["Fe", "4i", 0.3852, 0, 0.7104], ["Br", "4i", 0.2325, 0, 0.5161], ["Br", "4i", 0.3118, 0, 0.9199], ["Br", "8j", 0.0135, 0.2494, 0.6999]]}}, "notes_on_the_results": {"notes": ["Through its 6 Br, Cu shares corners with 6 Fe. Through its 4 Br, Fe shares corners with 3 Cu. That count leaves out Rb.", "Occupations of the d shells' natural orbitals, out of 1 for each spin, with U = 2.5 eV on Fe: Fe, majority 1.00 × 5 and minority 0.32, 0.28, 0.23, 0.13, 0.12."]}, "run_times": {"relaxation_and_ground_state": ["The learned potential PET-OMat, first guess at the structure, which DFT may not use (12 atoms): 9 s on 4 vCPUs (AMD EPYC).", "r²SCAN+U+rVV10 single point, 3 runs (12 atoms): from 21 s (48 k-points, light settings) to 44 s (30 k-points, spin-polarised) on 4 vCPUs (Intel Xeon), summing to 1.7 min.", "r²SCAN+U+rVV10 single point, 18 runs (spin-polarised): from 5 s (12 atoms, 60 k-points, light settings) to 38 s (12 atoms, 128 k-points) on 16 vCPUs, summing to 6.4 min.", "r²SCAN+U+rVV10 relaxation (12 atoms, 48 k-points, spin-polarised, 6 steps): 28 s on 16 vCPUs (Intel Xeon).", "r²SCAN+U+rVV10 single point with band energies, 2 runs (24 atoms, 54 k-points, spin-polarised): 53 s (bands at 21 k-points) and 2.0 min (bands at 85 k-points) on 16 vCPUs (Intel Xeon).", "Together these used 2.7 vCPU-hours."]}}